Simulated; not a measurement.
{"formula": "CsAl(NH2)4", "space_group": "P4/n", "property": "Bader charges", "method": {"name": "r²SCAN+rVV10, with Bader's analysis of the density", "program": "our DFT code", "known_error": "In our tests on over 100 crystals, our DFT code's and VASP's mean charges of an element differed by 0.01 e in the median, and by about 0.3 e at most, in perchlorates, where our DFT code's match a calculation with all the electrons."}, "notes": ["A Bader charge is not an oxidation state: in a salt it's usually smaller, and in an alloy it also counts how the atoms share the space.", "Our own script averages the atoms' charges, and gives any maximum of the density on a bond between two like atoms of a non-metal or metalloid to those atoms.", "The remaining notes are on the crystal's structure and ground state.", "The gap in r²SCAN+rVV10 is typically 20 to 30% too narrow, by our tests."], "structure": {"origin_choice": 2, "cell": {"a": 7.392, "c": 5.208}, "sites": [["Cs", "2c", 0.25, 0.25, 0.2486], ["Al", "2a", 0.25, 0.75, 0], ["N", "8g", 0.0763, 0.6696, 0.2284], ["H", "8g", 0.0341, 0.4101, 0.7958], ["H", "8g", 0.0702, 0.7279, 0.4043]], "relaxed_in": "r²SCAN+rVV10", "starting_structure": "a calculated one from the Materials Project"}, "values": {"mean_charges_e": {"Cs": 0.84, "Al": 2.52, "N": -1.57, "H": 0.36}, "mean_basin_volumes_Å3": {"Cs": 34.3, "Al": 3.8, "N": 18.6, "H": 3.7}}, "ground_state": {"method": "r²SCAN+rVV10", "program": "our DFT code", "energy_above_hull_meV_per_atom": 0, "magnetic_order": "none"}, "run_times": {"this_property": ["Our DFT code, r²SCAN+rVV10 single point with Bader charges (28 atoms, 128 k-points): 6 s on 16 vCPUs (AMD EPYC)."]}}